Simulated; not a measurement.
{"formula": "Zr3NbSe8", "space_group": "R-3m", "property": "relaxed structure and formation energy", "method": {"name": "r²SCAN+rVV10", "program": "dft", "known_error": "On layered crystals in our tests, it missed measured formation enthalpies by 0.08 eV per atom and volumes by 1.9% on average. Its competing phases and elements may have used any of our builds. Put on one zero, their energies agreed within 0.13 meV per atom in nine of ten, but about one magnetic run in fifty ended in another state."}, "notes": ["A learned potential took the relaxation's first steps, and DFT finished it. No distortion of lower symmetry was looked for, except any that an order of spins or orbitals brings, so the crystal may be unstable against one.", "The hull is built from a list of measured and predicted phases of these elements, in the same method. Most of those were relaxed by a learned potential and then loosely by DFT, which in a few left the potential's cell as it was.", "In our tests the cohesive energies of 22 transition metals missed by 0.4 eV per atom on average, and a compound carries its elements' errors in proportion.", "The states at the Fermi level are averaged over about 0.1 eV.", "A label such as Se1 counts that element's sites, in the structure's order.", "The formation energy is relative to ω-Zr (lower in r²SCAN+rVV10 than its usual form), bcc Nb and trigonal Se."], "caution": "Some of these results are doubtful; see the notes after them.", "values": {"formation_energy_eV_per_atom": -1.379, "energy_above_hull_meV_per_atom": 51, "cohesive_energy_eV_per_atom": 5.24, "band_gap_eV": 0.0, "states_at_fermi_level_per_eV_per_atom": 0.25, "unenhanced_sommerfeld_coefficient_mJ_per_K2_per_mol_of_atoms": 0.58, "density_g_per_cm3": 5.46, "volume_Å3_per_atom": 25.32, "magnetic_order": "antiferromagnetic", "kind_of_order_is_decided_in_this_method": true, "net_moment_μB_per_formula_unit": 0.0, "dimensions_of_bonding": 2, "is_polar": false, "nearest_neighbours_Å": {"Nb–Se": 2.63, "Zr–Se": 2.68}, "neighbours": {"Zr": "6 Se (2 at 2.68 and 4 at 2.69 Å) [ZrSe₆ octahedron]", "Nb": "6 Se at 2.63 Å [NbSe₆ octahedron]", "Se1": "3 Zr at 2.68 Å", "Se2": "1 Nb at 2.63 Å and 2 Zr at 2.69 Å"}, "shortest_distances_of_other_pairs_Å": {"Zr–Zr": 3.72, "Zr–Nb": 3.72}, "lowest_mixture_of_other_formulas": [{"formula": "ZrSe2", "space_group": "P-3m1", "share_of_atoms": 0.75, "formation_energy_eV_per_atom": -1.57, "structure_is_from": "the Materials Project"}, {"formula": "NbSe2", "space_group": "P6_3/mmc", "share_of_atoms": 0.25, "formation_energy_eV_per_atom": -1.009, "structure_is_from": "the Materials Project"}], "energy_above_that_mixture_meV_per_atom": 51}, "structure": {"cell": {"a": 7.438, "c": 19.026}, "sites": [["Zr", "9d", 0.5, 0, 0.5], ["Nb", "3b", 0, 0, 0.5], ["Se", "6c", 0, 0, 0.2508], ["Se", "18h", 0.1627, 0.8373, 0.5832]], "relaxed_in": "r²SCAN+rVV10", "before_relaxation": {"source": "a calculated one from the Alexandria database", "space_group": "C2/m", "cell": {"a": 12.873, "b": 7.43, "c": 8.16, "beta": 122.28}, "sites": [["Zr", "2a", 0, 0, 0], ["Zr", "4e", 0.25, 0.25, 0], ["Nb", "2b", 0, 0.5, 0], ["Se", "4i", 0.247, 0, 0.2375], ["Se", "4i", 0.2586, 0, 0.7658], ["Se", "8j", 0.0021, 0.2564, 0.7657]]}}, "notes_on_the_results": {"notes": ["The crystal's relaxation began in space group C2/m with 12 atoms in the primitive cell, and ended within 0.03 Å of the higher symmetry of space group R-3m.", "Through its 6 Se, Zr shares edges with 4 Zr and 2 Nb. Through its 6 Se, Nb shares edges with 6 Zr.", "The strongest bonds, judged by their lengths, form layers, and the shortest contact between those is Se–Se at 3.79 Å.", "No other structure of this formula was found to lie lower.", "DFT often gives a metal weak moments that the real one lacks, so this one's may not be real."]}, "run_times": {"relaxation_and_ground_state": ["The learned potential PET-MAD, first guess at the structure, which DFT may not use (12 atoms): 13 s on 4 vCPUs (AMD EPYC).", "r²SCAN+rVV10 single point, 17 runs: from 10 s (12 atoms, 3×3×3 k-mesh, spin-polarised) to 4.1 min (24 atoms, 64 k-points, spin-polarised, light settings) on 4 vCPUs, summing to 20 min.", "r²SCAN+rVV10 single point (24 atoms, 25 k-points, spin-polarised, light settings): 8 s on 16 vCPUs (AMD EPYC).", "r²SCAN+rVV10 single point (24 atoms, 25 k-points, spin-polarised, light settings): 3 s on one H100 GPU.", "r²SCAN+rVV10 relaxation, 5 runs: from 4 s (12 atoms, 300 k-points, 5 steps) to 6 s (24 atoms, 64 k-points, spin-polarised, 6 steps) on one H100 GPU, summing to 26 s.", "r²SCAN+rVV10 relaxation (12 atoms, 5×5×5 k-mesh, spin-polarised, 7 steps): 2.2 min on 4 vCPUs (Intel Xeon 6975P-C).", "r²SCAN+rVV10 relaxation, 4 runs: from 15 s (12 atoms, 5×5×5 k-mesh, 6 steps) to 62 s (24 atoms, 64 k-points, spin-polarised, 8 steps) on 16 vCPUs (AMD EPYC), summing to 2.4 min.", "r²SCAN+rVV10 single point, 2 runs (24 atoms, 60 k-points, spin-polarised, light settings): 5.5 to 9.4 min each on 4 vCPUs (Intel Xeon).", "r²SCAN+rVV10 single point with band energies (24 atoms, 192 k-points, bands at 48 k-points, spin-polarised): 2.3 min on 16 vCPUs (Intel Xeon Platinum 8124M).", "Together these used 3.8 vCPU-hours and 29 s of an H100."]}}